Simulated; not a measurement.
{"formula": "Ca3Ge3Mo2O12", "space_group": "Ia-3d", "property": "relaxed structure and formation energy", "method": {"name": "r²SCAN+U (U = 2.7 eV on Mo)", "program": "our DFT code", "known_error": "On oxides and halides with a U in our tests, it missed measured formation enthalpies by 0.03 eV per atom and volumes by 1% on average. Its competing phases and elements may have used any of our builds. Put on one zero, their energies agreed within 0.13 meV per atom in nine of ten, but about one magnetic run in fifty ended in another state."}, "notes": ["A learned potential took the relaxation's first steps, and DFT finished it. No distortion of lower symmetry was looked for, except any that an order of spins or orbitals brings, so the crystal may be unstable against one.", "The hull is built from a list of measured and predicted phases of these elements, in the same method. Most of those were relaxed by a learned potential and then loosely by DFT, which in a few left the potential's cell as it was.", "The energies of the metals with a U, and of O₂, F₂ and Cl₂, each have a shift that is fitted to measured formation enthalpies.", "Our list of phases has no other structure of this formula, so none was compared.", "The relaxed crystal is itself among the listed phases, one from the Materials Project.", "In r²SCAN+U, our DFT code puts Mo₂O₃, of which our lists have no measured sample, 0.2 eV per Mo below a mixture of Mo and MoO₂, with the metal at its fitted energy. VASP, whose U acts on other orbitals, puts it 0.1 eV above. So the energy of a reaction in which trivalent Mo changes its valence is unsure by a few tenths of an eV per Mo, which can bear on the energy above the hull. The U also works against Mo–Mo bonds, and removes the pairs of MoO₂'s measured structure.", "The gap in r²SCAN+U may be too narrow, but a U on Mo or W can also open a gap in a crystal that is really a metal.", "r²SCAN+U can choose the wrong magnetic order, or give one to a crystal that really has none."], "structure": {"cell": {"a": 12.547}, "sites": [["Ca", "24c", 0.125, 0, 0.25], ["Ge", "24d", 0.375, 0, 0.25], ["Mo", "16a", 0, 0, 0], ["O", "96h", 0.0351, 0.0546, 0.6567]], "relaxed_in": "r²SCAN+U (U = 2.7 eV on Mo)", "before_relaxation": {"source": "a calculated one from the Alexandria database", "space_group": "Ia-3d", "cell": {"a": 12.72}, "sites": [["Ca", "24c", 0.125, 0, 0.25], ["Ge", "24d", 0.375, 0, 0.25], ["Mo", "16a", 0, 0, 0], ["O", "96h", 0.0345, 0.0543, 0.6572]]}}, "values": {"formation_energy_eV_per_atom": -2.513, "energy_above_hull_meV_per_atom": 0, "band_gap_eV": 2.63, "gap_is_direct": false, "least_direct_gap_eV": 2.68, "density_g_per_cm3": 4.86, "volume_Å3_per_atom": 12.34, "magnetic_order": "antiferromagnetic", "kind_of_order_is_decided_in_this_method": true, "net_moment_μB_per_formula_unit": 0.0, "dimensions_of_bonding": 3, "is_polar": false, "nearest_neighbours_Å": {"Ge–O": 1.76, "Mo–O": 2.13, "Ca–O": 2.42}, "neighbours": {"Ca": "8 O (4 at 2.42 and 4 at 2.52 Å)", "Ge": "4 O at 1.76 Å [GeO₄ tetrahedron, angles 100 to 114°]", "Mo": "6 O at 2.13 Å [MoO₆ octahedron]", "O": "1 Ge at 1.76 Å, 1 Mo at 2.13 Å (Ge–O–Mo 128°) and 2 Ca at 2.42 and 2.52 Å"}, "shortest_distances_of_other_pairs_Å": {"Ca–Ge": 3.14, "Ca–Mo": 3.51, "Ge–Mo": 3.51, "Ca–Ca": 3.84, "Ge–Ge": 3.84}, "lowest_mixture_of_other_formulas": [{"formula": "CaGeO3", "space_group": "I4_1/a", "share_of_atoms": 0.75, "formation_energy_eV_per_atom": -2.624, "structure_is_from": "the Materials Project"}, {"formula": "Mo2O3", "space_group": "R-3c", "share_of_atoms": 0.25, "formation_energy_eV_per_atom": -1.926, "structure_is_by_analogy": true}], "energy_above_that_mixture_meV_per_atom": -63}, "notes_on_the_results": {"notes": ["Through its 8 O, Ca shares edges with 4 Ca, 2 Ge and 4 Mo, and corners with 4 Ge. Through its 4 O, Ge shares edges with 2 Ca, and corners with 4 Ca and 4 Mo. Through its 6 O, Mo shares edges with 6 Ca, and corners with 6 Ge.", "The formation energy is relative to fcc Ca, diamond Ge, Mo's fitted energy and O₂'s fitted energy.", "Occupations of the d shells' natural orbitals, out of 1 for each spin, with U = 2.7 eV on Mo: Mo, majority 0.99 × 2, 0.98, 0.28 × 2 and minority 0.24 × 2, 0.10 × 2, 0.09.", "The band gap is indirect, from H to Γ. The least direct gap lies at Γ."]}, "run_times": {"relaxation_and_ground_state": ["The learned potential PET-MAD, first guess at the structure, which DFT may not use (80 atoms): 15 s on 4 vCPUs (AMD EPYC).", "Our DFT code, r²SCAN+U single point, 19 runs (spin-polarised): from 15 s (80 atoms, 2×2×2 k-mesh, light settings) to 72 s (80 atoms, 4×4×4 k-mesh) on 16 vCPUs, summing to 9.2 min.", "Our DFT code, r²SCAN+U relaxation (80 atoms, 3×3×3 k-mesh, spin-polarised, 6 steps): 41 s on 16 vCPUs (AMD EPYC).", "Our DFT code, r²SCAN+U single point (80 atoms, 2×2×2 k-mesh, light settings): 52 s on 4 vCPUs (AMD EPYC).", "Our DFT code, r²SCAN+U single point with band energies, 2 runs (80 atoms, 4×4×4 k-mesh, spin-polarised): 55 s (bands at 4 k-points) and 59 s (bands at 8 k-points) on 16 vCPUs.", "Together these used 3.2 vCPU-hours."]}}